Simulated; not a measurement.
{"formula": "Ba2AgHfS5", "space_group": "Cmc2_1", "property": "relaxed structure and formation energy", "method": {"name": "r²SCAN+rVV10", "program": "dft"}, "notes": ["The values with spin–orbit coupling rest on a further run, with no atom moved. All the others leave it out.", "The hull is built from a list of measured and predicted phases of these elements, in the same method. Most of those were relaxed by a learned potential and then loosely by DFT, which in a few left the potential's cell as it was.", "In our tests the cohesive energies of 22 transition metals missed by 0.4 eV per atom on average, and a compound carries its elements' errors in proportion.", "The states at the Fermi level are averaged over about 0.1 eV.", "A label such as Ba1 counts that element's sites, in the structure's order.", "Our list of phases has no other structure of this formula, so none was compared."], "values": {"formation_energy_eV_per_atom": -1.691, "energy_above_hull_meV_per_atom": 98, "cohesive_energy_eV_per_atom": 4.99, "band_gap_eV": 0.0, "states_at_fermi_level_per_eV_per_atom": 0.29, "unenhanced_sommerfeld_coefficient_mJ_per_K2_per_mol_of_atoms": 0.69, "density_g_per_cm3": 5.35, "volume_Å3_per_atom": 24.89, "magnetic_order": "none", "formation_energy_with_spin_orbit_eV_per_atom": -1.69, "band_gap_with_spin_orbit_eV": 0.0, "states_at_fermi_level_with_spin_orbit_per_eV_per_atom": 0.29, "dimensions_of_bonding": 3, "is_polar": true, "nearest_neighbours_Å": {"Ag–S": 2.38, "Hf–S": 2.46, "Ba–S": 3.06}, "neighbours": {"Ag": "4 S (1 at 2.38, 2 at 2.40 and 1 at 3.04 Å) [AgS₄, with angles of 88, 91, 109 and 126°; 1 more S at 3.58 Å]", "Ba1": "8 S at 3.06 to 3.45 Å", "Ba2": "8 S (7 at 3.07 to 3.35 and 1 at 3.79 Å)", "Hf": "6 S at 2.46 to 2.65 Å [HfS₆ octahedron, angles 82 to 98°]", "S1": "1 Ag at 2.38 Å and 4 Ba (2 at 3.06 and 2 at 3.07 Å)", "S2": "1 Hf at 2.46 Å and 4 Ba (2 at 3.16 and 2 at 3.17 Å)", "S3": "2 Hf at 2.61 Å (97° apart), 1 Ag at 3.04 Å and 3 Ba (1 at 3.23 and 2 at 3.35 Å)", "S4": "2 Hf at 2.59 Å (98° apart) and 3 Ba (1 at 3.18 and 2 at 3.22 Å)", "S5": "2 Ag at 2.40 Å (109° apart), 1 Hf at 2.65 Å and 2 Ba at 3.45 and 3.79 Å"}, "shortest_distances_of_other_pairs_Å": {"Ag–Hf": 3.76, "Ag–Ag": 3.9, "Ba–Ba": 3.9, "Hf–Hf": 3.9}, "lowest_mixture_of_other_formulas": [{"formula": "BaHfS3", "space_group": "Pnma", "share_of_atoms": 0.44, "formation_energy_eV_per_atom": -2.164, "structure_is_from": "the Materials Project"}, {"formula": "Ba4HfS6", "space_group": "R-3c", "share_of_atoms": 0.255, "formation_energy_eV_per_atom": -2.35, "structure_is_by_analogy": true}, {"formula": "BaAg8S5", "space_group": "P2_1/m", "share_of_atoms": 0.194, "formation_energy_eV_per_atom": -0.47, "structure_is_from": "the Materials Project"}, {"formula": "BaS3", "space_group": "P-42_1m", "share_of_atoms": 0.111, "formation_energy_eV_per_atom": -1.321, "structure_is_from": "the Materials Project"}], "energy_above_that_mixture_meV_per_atom": 98}, "structure": {"cell": {"a": 3.905, "b": 18.152, "c": 12.642}, "sites": [["Ag", "4a", 0, 0.0391, 0], ["Ba", "4a", 0, 0.3708, 0.1383], ["Ba", "4a", 0, 0.3833, 0.7548], ["Hf", "4a", 0, 0.2896, 0.438], ["S", "4a", 0, -0.0028, 0.1782], ["S", "4a", 0, 0.1539, 0.4436], ["S", "4a", 0, 0.1986, 0.0739], ["S", "4a", 0, 0.2114, 0.8035], ["S", "4a", 0, 0.4327, 0.3966]], "relaxed_in": "r²SCAN+rVV10", "before_relaxation": {"source": "a calculated one from the Alexandria database", "space_group": "Cmc2_1", "cell": {"a": 3.933, "b": 18.828, "c": 12.675}, "sites": [["Ag", "4a", 0, 0.0469, 0], ["Ba", "4a", 0, 0.3741, 0.1385], ["Ba", "4a", 0, 0.3802, 0.7477], ["Hf", "4a", 0, 0.2837, 0.437], ["S", "4a", 0, 0.0002, 0.1756], ["S", "4a", 0, 0.1524, 0.4401], ["S", "4a", 0, 0.2053, 0.0726], ["S", "4a", 0, 0.2136, 0.8021], ["S", "4a", 0, 0.4205, 0.3971]]}}, "notes_on_the_results": {"notes": ["DFT reaches this structure both by itself and after a learned potential has taken the relaxation's first steps. No distortion of lower symmetry was looked for, except any that an order of spins or orbitals brings, so the crystal may be unstable against one.", "Through its 4 S, Ag shares edges with 2 Ba and 2 Hf, and corners with 2 Ag (Ag–S–Ag 109°) and 7 Ba. Through its 8 S, Ba1 shares faces with 3 Ba and 1 Hf, edges with 3 Ba and 2 Hf, and corners with 5 Ag, 4 Ba and 2 Hf. Through its 8 S, Ba2 shares faces with 3 Ba, edges with 2 Ag, 3 Ba and 3 Hf, and corners with 2 Ag, 4 Ba and 3 Hf. Through its 6 S, Hf shares a face with 1 Ba, edges with 2 Ag, 5 Ba and 2 Hf, and corners with 5 Ba.", "The formation energy is relative to fcc Ag, bcc Ba, hcp Hf and orthorhombic S₈.", "No lower state came from starting with parallel or opposed spins.", "Its electrons could fill whole bands, but these overlap the next by at least 1.01 eV."], "on_the_method": {"known_error": "On compounds with a large volume per atom in our tests, it missed measured formation enthalpies by 0.06 eV per atom and volumes by 1.7% on average. Its competing phases and elements may have used any of our builds. Put on one zero, their energies agreed within 0.13 meV per atom in nine of ten, but about one magnetic run in fifty ended in another state."}}, "run_times": {"relaxation_and_ground_state": ["The learned potential PET-MAD, first guess at the structure, which DFT may not use (18 atoms): 14 s on 4 vCPUs (AMD EPYC).", "r²SCAN+rVV10 single point, 2 runs (18 atoms, 20 k-points, spin-polarised): 23 to 26 s each on 4 vCPUs (AMD EPYC).", "r²SCAN+rVV10 single point, 9 runs: from 12 s (18 atoms, 80 k-points, light settings) to 39 s (36 atoms, 40 k-points, spin-polarised, light settings) on 16 vCPUs (AMD EPYC), summing to 3.8 min.", "r²SCAN+rVV10 relaxation, 2 runs (18 atoms): 19 s (40 k-points, 6 steps) and 38 s (80 k-points, 8 steps) on 16 vCPUs (AMD EPYC).", "r²SCAN+rVV10 single point with band energies (18 atoms, 120 k-points, bands at 118 k-points): 36 s on 16 vCPUs (AMD EPYC).", "r²SCAN+rVV10 single point with density of states (18 atoms, 81 k-points, 648-point k-mesh for the density of states): 28 s on 16 vCPUs (AMD EPYC).", "r²SCAN+rVV10+SOC single point with density of states (18 atoms, 81 k-points, 648-point k-mesh for the density of states): 90 s on 16 vCPUs (AMD EPYC).", "Together these used 2.0 vCPU-hours."]}}